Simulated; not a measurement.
{"formula": "ZnMnGe2O6", "space_group": "P2_1/c", "property": "effective masses", "method": {"name": "r²SCAN+U without spin–orbit coupling or phonons, as the bare bands' conductivity masses, averaged over each edge's carriers at 300 K", "program": "The DFT code and BoltzTraP2 26.3.1"}, "notes": ["A carrier's mass is the harmonic mean over directions.", "The distance to the next band is the least at one k-point, among the states within 0.1 eV of the edge.", "The moments are held in their order, which a real crystal may have lost at 300 K. Another order, even of nearly the same energy, can halve or double a heavy mass.", "Values are capped at 50 mₑ. A heavier mass is only rough, and the interpolation's noise can make it far too light.", "These masses can depend strongly on the U, and with the same U two codes differed by a quarter in one of our tests. Real carriers in such a crystal may hop as small polarons, which are left out.", "Coordinates of k are in the reciprocal axes of the conventional cell.", "The remaining notes are on the crystal's structure and ground state.", "In our tests on oxides of divalent Mn or Ni, the gap in r²SCAN with a U was mostly too narrow, by up to 1.8 eV.", "r²SCAN+U can choose the wrong magnetic order, or give one to a crystal that really has none."], "caution": "Some of these results are doubtful; see the notes after them.", "structure": {"cell": {"a": 9.685, "b": 9.398, "c": 5.49, "beta": 102.55}, "sites": [["Zn", "4e", 0.2474, -0.0061, 0.4672], ["Mn", "4e", 0.2464, 0.6502, 0.472], ["Ge", "4e", 0.0594, 0.166, 0.8067], ["Ge", "4e", 0.4498, 0.1612, 0.2588], ["O", "4e", 0.1091, 0.187, 0.1381], ["O", "4e", 0.1261, 0.6625, 0.7622], ["O", "4e", 0.1436, 0.0163, 0.7284], ["O", "4e", 0.3662, 0.6653, 0.1861], ["O", "4e", 0.3724, 0.5057, 0.7268], ["O", "4e", 0.3787, 0.2228, 0.5112]], "relaxed_in": "r²SCAN+U (U = 1.7 eV on Mn)", "starting_structure": "a calculated one from the Materials Project"}, "values": {"electron_mass_mₑ": 0.35, "electron_masses_by_direction_mₑ": {"at 25° from c": 0.32, "at 5° from [101]": 0.36, "along b": 0.37}, "electron_density_of_states_mass_mₑ": 0.35, "effective_density_of_conduction_states_at_300_K_per_cm3": 5.1e+18, "conduction_bottom_at": "Γ", "distance_to_the_next_conduction_band_of_its_spin_eV": 1.76, "hole_mass_mₑ": 19, "hole_masses_by_direction_mₑ": {"along b": 13, "at 13° from the normal to the bc plane": 18, "at 13° from c": "over 50"}, "hole_density_of_states_mass_mₑ": 15, "effective_density_of_valence_states_at_300_K_per_cm3": 1.5e+21, "valence_top_at": "near k = (0.29, 0, −0.29)", "distance_to_the_next_valence_band_of_its_spin_eV": 0.0}, "ground_state": {"method": "r²SCAN+U", "program": "dft", "energy_above_hull_meV_per_atom": 22, "magnetic_order": "antiferromagnetic"}, "notes_on_the_results": {"notes": ["Holes, whose edge lies at a point near k = (0.29, 0, −0.29): 12.6 mₑ along b, 18.2 at 13° from the normal to the bc plane and 51 at 13° from c, with a harmonic mean of 19.5. Their density-of-states mass, with all bands and valleys, is 15.2 mₑ. At the edge's own wavevector, the next band of its spin lies 0.10 eV lower. Among the states within 0.1 eV of the edge, that vertical distance falls to zero."], "on_the_method": {"known_error": "We have no test on magnets or on bands as narrow as its holes', whose masses depend strongly on the functional and the U, and whose real carriers often hop as small polarons."}}, "run_times": {"this_property": ["r²SCAN+U single point with band energies, 7 runs (40 atoms, 84 k-points, spin-polarised): from 71 s (bands at 1 k-point) to 8.2 min (bands at 320 k-points) on 16 vCPUs, summing to 28 min.", "BoltzTraP2, band interpolation and Boltzmann transport (40 atoms, 10 bands, 466 irreducible k-points): 19 s on 4 vCPUs (AMD EPYC).", "Together these used 7.5 vCPU-hours."]}}